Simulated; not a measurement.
{"formula": "Cd2Ta2O7", "space_group": "Fd-3m", "property": "spin–orbit splittings at the band edges", "method": {"name": "r²SCAN with spin–orbit coupling", "program": "dft", "known_error": "In our tests on 11 semiconductors with no atom heavier than tellurium, r²SCAN's split-off energies were typically 5% under the measured ones (in Carrier and Wei, arXiv:cond-mat/0403409), while its gaps are usually too narrow, and its spin splittings have had only one test against measurement (Sakano et al., arXiv:1205.3005)."}, "notes": ["The bands, and so the gap, were made self-consistent with spin–orbit coupling, with no atom moved.", "The crystal has an inversion, which with time reversal keeps every level twofold, so no band's spins are split.", "The remaining notes are on the crystal's structure and ground state.", "The gap in r²SCAN is typically 20 to 30% too narrow, by our tests."], "values": {"r²SCAN_gap_without_the_coupling_eV": 2.65, "r²SCAN_gap_with_the_coupling_eV": 2.63, "valence_top_at": "L", "conduction_bottom_at": "Γ", "valence_spin_splitting_meV": 0, "valence_spin_splitting_coefficient_α_eV_Å": 0, "conduction_spin_splitting_meV": 0, "conduction_spin_splitting_coefficient_α_eV_Å": 0}, "measured": ["Measured: band gap 3.35 eV."], "structure": {"origin_choice": 2, "cell": {"a": 10.391}, "sites": [["Cd", "16c", 0, 0, 0], ["Ta", "16d", 0.5, 0.5, 0.5], ["O", "8a", 0.125, 0.125, 0.125], ["O", "48f", 0.4321, 0.125, 0.125]], "relaxed_in": "r²SCAN", "starting_structure": "a measured one from the Crystallography Open Database"}, "ground_state": {"method": "r²SCAN", "program": "dft", "energy_above_hull_meV_per_atom": 0, "magnetic_order": "none"}, "notes_on_the_results": {"notes": ["Without the coupling, neither edge is a threefold level that lies clear of the other bands, so no split-off energy is given."]}, "run_times": {"this_property": ["r²SCAN+SOC single point with band energies (22 atoms, 3×3×3 k-mesh, with a search for the band edges over many further k-points): 10 s on 16 vCPUs (AMD EPYC)."]}}